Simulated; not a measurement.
{"formula": "CaLa2Pd4As4", "space_group": "Pmmm", "property": "optical response and colour of a metal", "method": {"name": "r²SCAN", "program": "dft", "known_error": "In our tests on 21 metals, its reflectance near 633 nm missed the measured one by 4 percentage points in the median, but by 19 to 28 in copper, TiN and AuAl₂, and in an earlier test by 38 in VN."}, "notes": ["The spectrum is that of independent particles, without local fields or spin–orbit coupling. The free electrons' damping isn't calculated, but taken as 0.1 eV. The transitions between bands are smeared by 0.1 eV, and their lifetimes, which would smooth peaks and dips, are left out.", "A reflectance is a flat surface's at normal incidence, and the colour is that of its mirror reflection in daylight. They and ε are means over polarisations. The film is free-standing and has that mean ε, and the sunlight is AM1.5G. The sphere is far smaller than the wavelength, and a value for a range is a mean over photon energy. The dip is the lowest clear local minimum from 390 to 750 nm, and its place is only rough.", "r²SCAN misplaces the f levels of La, so the transitions from or to them are unreliable.", "The lowest plasmon is taken as the first energy at which ε₁ rises through zero with an ε₂ under 2, or under 5 if that zero is sharp. The strongest peak of energy loss can lie far higher. Over 8 eV ε₁ often grazes zero, so the plasmon can be many eV wide, and another zero could have counted. Its energy hasn't been tested against measurement."], "values": {"unscreened_plasma_energy_of_free_electrons_eV": 2.33, "least_unscreened_plasma_energy_over_polarisations_eV": 2.07, "polarisation_of_plasmon_and_onset": "along a", "lowest_plasmon_eV": 13.56, "interband_onset_eV": null, "reflectance_percent": {"450 nm": 44, "550 nm": 40, "633 nm": 40, "650 nm": 41}, "permittivity_at_633_nm": {"ε1": 4.8, "ε2": 14}, "dip_in_reflectance": {"wavelength_nm": 610, "reflectance_percent": 40}, "interband_ε2": {"0.5 eV": 13, "0.75 eV": 29, "1 eV": 23, "1.25 eV": 20, "1.5 eV": 19, "2 eV": 14, "3 eV": 14, "5 eV": 7.9}, "colour_CIELAB": {"L*": 70, "a*": 1, "b*": -3, "C*": 4}, "sunlight_absorbed_by_an_opaque_piece_percent": 54, "daylight_through_a_10_nm_film_percent": 34, "width_of_hyperbolic_range_eV": 0.0, "absorption_of_a_small_sphere_in_water_um2_per_um3": {"400 to 700 nm": 13, "700 to 1350 nm": 6.3}, "mean_interband_ε2_from_800_to_2500_nm": 22}, "structure": {"cell": {"a": 4.153, "b": 4.323, "c": 12.736}, "sites": [["Ca", "1a", 0, 0, 0], ["La", "2r", 0, 0.5, 0.2956], ["Pd", "1c", 0, 0, 0.5], ["Pd", "1h", 0.5, 0.5, 0.5], ["Pd", "2s", 0.5, 0, 0.1869], ["As", "2s", 0.5, 0, 0.3818], ["As", "2t", 0.5, 0.5, 0.0983]], "relaxed_in": "r²SCAN", "starting_structure": "a calculated one, made by putting other elements into a structure from the Materials Project or the Crystallography Open Database and relaxing it with the learned potential PET-OMat"}, "ground_state": {"method": "r²SCAN", "program": "dft", "energy_above_hull_meV_per_atom": 18, "magnetic_order": "none"}, "notes_on_the_results": {"notes": ["The free electrons' plasma energy is 2.33 eV (2.5 along a, 2.4 along b and 2.1 along c). The plasmon is given for light polarised along a, where the crystal conducts best. That polarisation's ε₁ first rises through zero at 0.47 eV, but with an ε₂ of 16 that is too damped to count as a plasmon. The lowest zero that is sharp, or has little loss, is the plasmon at 13.56 eV.", "Up to 8 eV, the mean ε₂ of the transitions between bands has local peaks of 29 at 0.8 eV and 14 at 2.9 eV. For light polarised along a, the ε₂ of the transitions between bands is already over 1 at 0.3 eV, the lowest energy that is looked at, so no onset is given. A clear window, in which it stays under 1 just above the plasmon, is looked for only where the plasmon lies under 5 eV.", "At 633 nm, by axis, ε is 4.8 + 6.5i along a, 3.6 + 11i along b and 6.1 + 24i along c. Depending on the polarisation, it reflects 28% along a, 39% along b and 53% along c, a contrast of 25 points.", "The absorption of a small sphere of it in water has no strong, clear peak between 0.5 and 5 eV, but rises to 51 μm² per μm³ by 5 eV. The sphere's plasmon needs ε₁ near −3.5 and a small ε₂.", "From 6.68 eV to 7.74 eV, ε₁ is negative for one polarisation and positive for another, and that is the widest of several such stretches. But to count as hyperbolic it has to be larger in size than ε₂ in both, and no such range is 0.05 eV wide. Within that stretch it comes nearest at 6.88 eV, where ε is 0.74 + 5.2i along a, −0.54 + 5.7i along b and −1.4 + 5.9i along c."]}, "run_times": {"this_property": ["r²SCAN single point with independent-particle optics (11 atoms, 270 k-points, 135-point k-mesh for the optics, 199 bands, k·p interpolation between the k-points): 2.9 min on 4 vCPUs (AMD EPYC)."]}}